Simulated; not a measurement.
{"formula": "PdCu2Au2Zn2", "space_group": "C2/m", "property": "Bader charges", "method": {"name": "r²SCAN, with Bader's analysis of the density", "program": "our DFT code", "known_error": "In our tests on over 100 crystals, our DFT code's and VASP's mean charges of an element differed by 0.01 e in the median, and by about 0.3 e at most, in perchlorates, where our DFT code's match a calculation with all the electrons."}, "notes": ["A Bader charge is not an oxidation state: in a salt it's usually smaller, and in an alloy it also counts how the atoms share the space.", "Our own script averages the atoms' charges, and gives any maximum of the density on a bond between two like atoms of a non-metal or metalloid to those atoms.", "Electrons between the atoms, as in an electride, count as an atom's unless the density has a maximum there.", "The values leave out spin–orbit coupling."], "values": {"mean_charges_e": {"Pd": -0.44, "Cu": 0.21, "Au": -0.43, "Zn": 0.44}, "mean_basin_volumes_Å3": {"Pd": 16.7, "Cu": 11.8, "Au": 18.4, "Zn": 11.8}}, "structure": {"cell": {"a": 8.615, "b": 3.695, "c": 6.383, "beta": 97.49}, "sites": [["Pd", "2a", 0, 0, 0], ["Cu", "4i", 0.4198, 0, 0.2705], ["Au", "4i", 0.1373, 0, 0.4181], ["Zn", "4i", 0.2877, 0, 0.8592]], "relaxed_in": "r²SCAN", "starting_structure": "a calculated one from the Alexandria database"}, "ground_state": {"method": "r²SCAN", "program": "our DFT code", "energy_above_hull_meV_per_atom": 59, "magnetic_order": "none"}, "run_times": {"this_property": ["Our DFT code, r²SCAN single point with Bader charges (7 atoms, 960 k-points): 15 s on 16 vCPUs (AMD EPYC)."]}}